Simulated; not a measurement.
{"formula": "SrCaY2In4", "space_group": "R-3m", "property": "Bader charges", "method": {"name": "r²SCAN, with Bader's analysis of the density", "program": "our DFT code", "known_error": "In our tests on over 100 crystals, our DFT code's and VASP's mean charges of an element differed by 0.01 e in the median, and by about 0.3 e at most, in perchlorates, where our DFT code's match a calculation with all the electrons."}, "notes": ["A Bader charge is not an oxidation state: in a salt it's usually smaller, and in an alloy it also counts how the atoms share the space.", "Our own script averages the atoms' charges, and gives any maximum of the density on a bond between two like atoms of a non-metal or metalloid to those atoms.", "Electrons between the atoms, as in an electride, count as an atom's unless the density has a maximum there."], "values": {"mean_charges_e": {"Sr": 1.24, "Ca": 1.31, "Y": 1.45, "In": -1.36}, "mean_basin_volumes_Å3": {"Sr": 19.6, "Ca": 15.1, "Y": 19.9, "In": 38.3}}, "structure": {"cell": {"a": 5.43, "c": 26.726}, "sites": [["Sr", "3a", 0, 0, 0], ["Ca", "3b", 0, 0, 0.5], ["Y", "6c", 0, 0, 0.2491], ["In", "6c", 0, 0, 0.1266], ["In", "6c", 0, 0, 0.3772]], "relaxed_in": "r²SCAN", "starting_structure": "a calculated one from the Alexandria database"}, "ground_state": {"method": "r²SCAN", "program": "our DFT code", "energy_above_hull_meV_per_atom": 57, "magnetic_order": "none"}, "run_times": {"this_property": ["Our DFT code, r²SCAN single point with Bader charges (8 atoms, 500 k-points): 22 s on 4 vCPUs (Intel Xeon)."]}}